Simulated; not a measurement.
{"formula": "Mg2CuGa6", "space_group": "C2/m", "property": "Bader charges", "method": {"name": "r²SCAN, with Bader's analysis of the density", "program": "our DFT code", "known_error": "In our tests on over 100 crystals, our DFT code's and VASP's mean charges of an element differed by 0.01 e in the median, and by about 0.3 e at most, in perchlorates, where our DFT code's match a calculation with all the electrons."}, "notes": ["A Bader charge is not an oxidation state: in a salt it's usually smaller, and in an alloy it also counts how the atoms share the space.", "Our own script averages the atoms' charges, and gives any maximum of the density on a bond between two like atoms of a non-metal or metalloid to those atoms.", "Electrons between the atoms, as in an electride, count as an atom's unless the density has a maximum there."], "structure": {"cell": {"a": 9.547, "b": 5.42, "c": 6.039, "beta": 90.28}, "sites": [["Mg", "4i", 0.3353, 0, 0.1013], ["Cu", "2a", 0, 0, 0], ["Ga", "4i", 0.1699, 0, 0.6824], ["Ga", "8j", 0.0868, 0.2551, 0.3215]], "relaxed_in": "r²SCAN", "starting_structure": "a calculated one from the Alexandria database"}, "values": {"mean_charges_e": {"Mg": 1.57, "Cu": -0.56, "Ga": -0.43}, "mean_basin_volumes_Å3": {"Mg": 7.1, "Cu": 17.2, "Ga": 20.8}}, "ground_state": {"method": "r²SCAN", "program": "our DFT code", "energy_above_hull_meV_per_atom": 81, "magnetic_order": "none"}, "run_times": {"this_property": ["Our DFT code, r²SCAN single point with Bader charges (9 atoms, 576 k-points): 18 s on 16 vCPUs (AMD EPYC)."]}}